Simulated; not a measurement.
{"formula": "Ba2CuZn3", "space_group": "Fmmm", "property": "relaxed structure and formation energy", "method": {"name": "r²SCAN", "program": "dft", "known_error": "On alloys and other crystals with few anions or none in our tests, it missed measured formation enthalpies by 0.05 eV per atom and volumes by 1.5% on average. Its competing phases and elements may have used any of our builds. Put on one zero, their energies agreed within 0.13 meV per atom in nine of ten, but about one magnetic run in fifty ended in another state."}, "notes": ["A learned potential took the relaxation's first steps, and DFT finished it. No distortion of lower symmetry was looked for, except any that an order of spins or orbitals brings, so the crystal may be unstable against one.", "The hull is built from a list of measured and predicted phases of these elements, in the same method. Most of those were relaxed by a learned potential and then loosely by DFT, which in a few left the potential's cell as it was.", "In our tests the cohesive energies of 22 transition metals missed by 0.4 eV per atom on average, and a compound carries its elements' errors in proportion.", "The states at the Fermi level are averaged over about 0.1 eV.", "A label such as Ba1 counts that element's sites, in the structure's order.", "The formation energy is relative to bcc Ba, fcc Cu and hcp Zn.", "Our list of phases has no other structure of this formula, so none was compared."], "structure": {"cell": {"a": 9.163, "b": 9.069, "c": 15.78}, "sites": [["Ba", "8f", 0.25, 0.25, 0.25], ["Ba", "8g", 0.2483, 0, 0], ["Cu", "8i", 0, 0, 0.1672], ["Zn", "8i", 0, 0, 0.3296], ["Zn", "16m", 0, 0.2443, 0.0851]], "relaxed_in": "r²SCAN", "before_relaxation": {"source": "a calculated one from the Alexandria database", "space_group": "Fmmm", "cell": {"a": 9.16, "b": 9.258, "c": 15.913}, "sites": [["Ba", "8f", 0.25, 0.25, 0.25], ["Ba", "8g", 0.2482, 0, 0], ["Cu", "8i", 0, 0, 0.1665], ["Zn", "8i", 0, 0, 0.3299], ["Zn", "16m", 0, 0.2443, 0.0854]]}}, "values": {"formation_energy_eV_per_atom": -0.144, "energy_above_hull_meV_per_atom": 49, "cohesive_energy_eV_per_atom": 2.21, "band_gap_eV": 0.0, "states_at_fermi_level_per_eV_per_atom": 0.59, "unenhanced_sommerfeld_coefficient_mJ_per_K2_per_mol_of_atoms": 1.4, "density_g_per_cm3": 5.41, "volume_Å3_per_atom": 27.32, "magnetic_order": "none", "dimensions_of_bonding": 3, "is_polar": false, "nearest_neighbours_Å": {"Cu–Zn": 2.56, "Ba–Zn": 3.45}, "neighbours": {"Ba1": "8 Zn (4 at 3.46 and 4 at 3.47 Å) and 4 Cu at 3.48 Å", "Ba2": "10 Zn (4 at 3.45 and 6 at 3.54 Å) and 2 Cu at 3.48 Å", "Cu": "3 Zn (1 at 2.56 and 2 at 2.57 Å) and 6 Ba at 3.48 Å", "Zn1": "1 Cu at 2.56 Å, 2 Zn at 2.68 Å and 6 Ba (4 at 3.46 and 2 at 3.54 Å)", "Zn2": "1 Cu at 2.57 Å, 2 Zn at 2.68 Å and 6 Ba (2 at 3.45, 2 at 3.47 and 2 at 3.54 Å)"}, "lowest_mixture_of_other_formulas": [{"formula": "BaCuZn2", "space_group": "P2_1/m", "share_of_atoms": 0.667, "formation_energy_eV_per_atom": -0.194, "structure_is_from": "Alexandria"}, {"formula": "Ba2Zn3", "space_group": "Immm", "share_of_atoms": 0.208, "formation_energy_eV_per_atom": -0.215, "structure_is_from": "Alexandria"}, {"formula": "Ba2Zn", "space_group": "I4/mmm", "share_of_atoms": 0.125, "formation_energy_eV_per_atom": -0.149, "structure_is_from": "the Materials Project"}], "energy_above_that_mixture_meV_per_atom": 49}, "notes_on_the_results": {"notes": ["The relaxed crystal is itself among the listed phases, one from Alexandria.", "No lower state came from starting with parallel spins."]}, "run_times": {"relaxation_and_ground_state": ["The learned potential PET-MAD, first guess at the structure, which DFT may not use (12 atoms): 16 s on 4 vCPUs (AMD EPYC).", "r²SCAN single point, 3 runs (12 atoms): from 17 s (128 k-points, light settings) to 28 s (256 k-points) on 4 vCPUs (AMD EPYC), summing to 67 s.", "r²SCAN single point, 2 runs (12 atoms, 128 k-points, spin-polarised, light settings): 10 s each on 16 vCPUs (AMD EPYC).", "r²SCAN relaxation, 2 runs (12 atoms): 16 s (128 k-points, 8 steps) and 17 s (256 k-points, 4 steps) on 16 vCPUs (AMD EPYC).", "r²SCAN single point with band energies (12 atoms, 147 k-points, bands at 110 k-points): 21 s on 16 vCPUs (AMD EPYC).", "Together these used 25 vCPU-minutes."]}}